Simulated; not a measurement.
{"formula": "Sr2CrOsO6", "space_group": "R-3", "property": "Bader charges", "method": {"name": "r²SCAN+U (U = 1 eV on Cr), with Bader's analysis of the density", "program": "our DFT code", "known_error": "In our tests on over 100 crystals, our DFT code's and VASP's mean charges of an element differed by 0.01 e in the median, and by about 0.3 e at most, in perchlorates, where our DFT code's match a calculation with all the electrons."}, "notes": ["A Bader charge is not an oxidation state: in a salt it's usually smaller, and in an alloy it also counts how the atoms share the space.", "Our own script averages the atoms' charges, and gives any maximum of the density on a bond between two like atoms of a non-metal or metalloid to those atoms.", "The values leave out spin–orbit coupling.", "The remaining notes are on the crystal's structure and ground state.", "With spin–orbit coupling a gap in r²SCAN+U is usually too narrow, so it needn't be nearer the real one than the gap without.", "The magnetic orders were compared without spin–orbit coupling, which is strong on Os, and can change which is lowest.", "r²SCAN+U can choose the wrong magnetic order, or give one to a crystal that really has none."], "caution": "The crystal's structure or ground state is in some doubt; see the notes after the results.", "structure": {"cell": {"a": 5.535, "c": 13.459}, "sites": [["Sr", "6c", 0, 0, 0.2499], ["Cr", "3a", 0, 0, 0], ["Os", "3b", 0, 0, 0.5], ["O", "18f", 0.001, 0.4666, 0.2498]], "relaxed_in": "r²SCAN+U (U = 1 eV on Cr)", "starting_structure": "a calculated one from the Materials Project"}, "values": {"mean_charges_e": {"Sr": 1.63, "Cr": 1.93, "Os": 2.3, "O": -1.25}, "mean_basin_volumes_Å3": {"Sr": 15.3, "Cr": 7.3, "Os": 10.3, "O": 11.8}}, "ground_state": {"method": "r²SCAN+U", "program": "our DFT code", "energy_above_hull_meV_per_atom": 0, "magnetic_order": "ferrimagnetic"}, "notes_on_the_results": {"notes": ["The remaining notes are on the crystal's structure and ground state.", "The crystal has moments on Os, which has no U, and in our tests on such compounds the gap in r²SCAN+U was typically a third of HSE06's."]}, "run_times": {"this_property": ["Our DFT code, r²SCAN+U single point with Bader charges (10 atoms, 7×7×7 k-mesh, spin-polarised): 37 s on 4 vCPUs (AMD EPYC)."]}}